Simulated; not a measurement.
{"formula": "CuTiVS4", "space_group": "Pmma", "property": "electric field gradients and quadrupole couplings", "method": {"name": "r²SCAN", "program": "dft", "known_error": "In our tests on 74 crystals, none a known magnet or with a U, 83 quadrupole couplings lay typically 10% from the measured ones, but small ones can be far off, and in four salts with nearly degenerate d orbitals Fe's Mössbauer splittings were mostly 1.6 to 3 times too large."}, "notes": ["The gradients are for atoms at rest. Vzz is the tensor's principal value of largest size. A coupling is the size of eQVzz/h, for the isotope's tabulated quadrupole moment Q (Stone, IAEA, INDC(NDS)-0833, 2021). A site's number counts its element's sites in the structure's order.", "The gradients are those of the magnetic state, whose order, uneven filling of the orbitals or slight distortion can give a site a gradient or an asymmetry that the structure's symmetry forbids. Where it makes a site's atoms differ, the largest is given. An NQR line leaves out the hyperfine field of that order, which would split it.", "The remaining notes are on the crystal's structure and ground state.", "Without a U, r²SCAN can turn an insulating sulfide or selenide with moments into a metal, as r²SCAN did GaV₄S₈ in our tests, though most such metals had no gap in HSE06 either.", "r²SCAN can give a metal moments that are too large, or that the real one lacks, and can choose the wrong order."], "caution": "Some of these results are doubtful; see the notes after them.", "structure": {"cell": {"a": 7.035, "b": 6.998, "c": 9.958}, "sites": [["Cu", "2e", 0.25, 0, 0.369], ["Cu", "2f", 0.25, 0.5, 0.1254], ["Ti", "2a", 0, 0, 0], ["Ti", "2d", 0, 0.5, 0.5], ["V", "4k", 0.25, 0.2651, 0.7483], ["S", "4i", 0.0176, 0, 0.7557], ["S", "4j", 0.0065, 0.5, 0.7445], ["S", "4k", 0.25, 0.241, 0.9942], ["S", "4k", 0.25, 0.2598, 0.5032]], "relaxed_in": "r²SCAN", "starting_structure": "a calculated one from the Materials Project"}, "values": {"sites": {"Cu1": {"Vzz_1e21_V_per_m2": 1.26, "asymmetry": 0.87, "Vzz_axis": "along b", "isotope": "63Cu", "quadrupole_coupling_size_MHz": 6.72, "highest_NQR_line_MHz": 3.76}, "Cu2": {"Vzz_1e21_V_per_m2": 0.43, "asymmetry": 0.1, "Vzz_axis": "along a", "isotope": "63Cu", "quadrupole_coupling_size_MHz": 2.27, "highest_NQR_line_MHz": 1.14}, "Ti1": {"Vzz_1e21_V_per_m2": 1.1, "asymmetry": 0.14, "isotope": "49Ti", "quadrupole_coupling_size_MHz": 6.57, "highest_NQR_line_MHz": 1.41}, "Ti2": {"Vzz_1e21_V_per_m2": 2.17, "asymmetry": 0.15, "isotope": "49Ti", "quadrupole_coupling_size_MHz": 13.0, "highest_NQR_line_MHz": 2.78}, "V": {"Vzz_1e21_V_per_m2": -1.2, "asymmetry": 0.6, "isotope": "51V", "quadrupole_coupling_size_MHz": 1.51, "highest_NQR_line_MHz": 0.31}, "S1": {"Vzz_1e21_V_per_m2": 1.7, "asymmetry": 0.74, "isotope": "33S", "quadrupole_coupling_size_MHz": 2.85, "highest_NQR_line_MHz": 1.55}, "S2": {"Vzz_1e21_V_per_m2": 0.78, "asymmetry": 0.3, "isotope": "33S", "quadrupole_coupling_size_MHz": 1.31, "highest_NQR_line_MHz": 0.664}, "S3": {"Vzz_1e21_V_per_m2": 1.45, "asymmetry": 0.22, "isotope": "33S", "quadrupole_coupling_size_MHz": 2.44, "highest_NQR_line_MHz": 1.23}, "S4": {"Vzz_1e21_V_per_m2": 1.91, "asymmetry": 0.08, "isotope": "33S", "quadrupole_coupling_size_MHz": 3.21, "highest_NQR_line_MHz": 1.61}}}, "ground_state": {"method": "r²SCAN", "program": "dft", "energy_above_hull_meV_per_atom": 0, "magnetic_order": "ferromagnetic", "kind_of_order_is_decided_in_this_method": false}, "notes_on_the_results": {"notes": ["By Löwdin's projections, Cu1's d orbitals hold 9.70 electrons, and dxy + dx²−y² − (dxz + dyz)/2 − dz² is 0.00, with z along the axis of Vzz; Cu2's d orbitals hold 9.70 electrons, and dxy + dx²−y² − (dxz + dyz)/2 − dz² is +0.01, with z along the axis of Vzz. These counts move charge from anions to cations, so they compare only between sites with like neighbours, and to about 0.03 electron. A positive imbalance makes Vzz more positive, but uneven p orbitals, which aren't counted, often outweigh it.", "At Ti1, Ti2, V, S1, S2, S3 and S4, a coarser mesh of k-points may change the gradient by up to a quarter, or by 0.04 × 10²¹ V/m² where it is small.", "Where the asymmetry is near 1, Vzz's sign and axis say little.", "The remaining notes are on the crystal's structure and ground state.", "The crystal's relaxation began in space group Imma with 14 atoms in the primitive cell, and didn't keep that symmetry.", "The magnetic order is undecided, since the lowest states are too close to rank with confidence."]}, "run_times": {"this_property": ["r²SCAN single point with electric field gradients, 2 runs (56 atoms, spin-polarised): 4.2 min (60 k-points) and 7.0 min (108 k-points) on 16 vCPUs (AMD EPYC).", "r²SCAN single point (56 atoms, 96 k-points, spin-polarised): 6.9 min on 16 vCPUs (AMD EPYC).", "Together these used 4.8 vCPU-hours."]}}